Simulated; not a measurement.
{"formula": "KYP4O12", "space_group": "P2_1", "property": "spontaneous polarisation and its reversal", "method": {"name": "r²SCAN, by the Berry phase along a path from a relaxed non-polar structure, at 0 K", "program": "The DFT code, with our own scripts for that structure, the path, the branch and the barrier", "known_error": "The error of these figures isn't known, since our tests against measurement counted no such run."}, "notes": ["Of six far references that were found, DFT was given only the two that a learned potential, PET-OMat, chose after relaxing each itself. No value here is the potential's.", "References were sought only in the crystal's primitive cell. An antipolar order that needs a larger cell wasn't tried, and could lie far lower, even below the crystal.", "The search can miss a real ferroelectric, as in our tests it did NaNO₂, which reverses by turning its groups.", "The remaining notes are on the crystal's structure and ground state.", "The gap in r²SCAN is typically 20 to 30% too narrow, by our tests."], "caution": "Some of these results are doubtful; see the notes after them.", "structure": {"cell": {"a": 7.238, "b": 8.316, "c": 7.862, "beta": 91.64}, "sites": [["K", "2a", 0.233, -0.0131, 0.2804], ["Y", "2a", 0.2628, 0.3018, 0.7572], ["P", "2a", 0.0635, 0.9264, 0.905], ["P", "2a", 0.115, 0.5541, 0.401], ["P", "2a", 0.4014, 0.719, 0.9029], ["P", "2a", 0.4973, 0.4526, 0.3802], ["O", "2a", 0.0252, 0.709, 0.3532], ["O", "2a", 0.0355, 0.4136, 0.2793], ["O", "2a", 0.0751, 0.3984, 0.9618], ["O", "2a", 0.1103, 0.4977, 0.58], ["O", "2a", 0.18, 0.0725, 0.9281], ["O", "2a", 0.1889, 0.7692, 0.8913], ["O", "2a", 0.3235, 0.5659, 0.3421], ["O", "2a", 0.3337, 0.0548, 0.6151], ["O", "2a", 0.4137, 0.5563, 0.8265], ["O", "2a", 0.4648, 0.352, 0.5334], ["O", "2a", 0.4752, 0.7479, 0.0791], ["O", "2a", 0.4899, 0.3438, 0.2137]], "relaxed_in": "r²SCAN", "starting_structure": "a measured one from the Crystallography Open Database"}, "values": {"spontaneous_polarisation_μC_per_cm2": null, "switching_barrier_upper_bound_meV_per_atom": null, "polar_well_depth_upper_bound_meV_per_atom": null, "ideal_switching_field_upper_bound_MV_per_cm": null}, "ground_state": {"method": "r²SCAN", "program": "dft", "energy_above_hull_meV_per_atom": 0, "magnetic_order": "none"}, "notes_on_the_results": {"notes": ["This run failed a check, so its figures are only in these notes, as calculated, and aren't given as values. The route that was found is so long and so high that it says little of the crystal's own polarisation.", "The polarisation came out as 38.8 μC/cm², along +b. The polarisation is the change from the reference, a non-polar structure halfway to the reversed crystal, on the one branch that the Berry phase follows over 18 points of a path from there to the crystal, which are interpolated and not relaxed. It is the charge that this route carries, and one that moves other atoms, or turns whole molecules, can give another size or the opposite sign.", "Relaxed with its symmetry held, the reference has space group Pnnm, and came out 35.2 meV per atom above the crystal.", "With its own axes and origin, it has a = 8.238 Å, b = 8.392 Å and c = 7.248 Å, with K at 2a (0, 0, 0), Y at 2b (0, 0, 0.5), P at 8h (0.1134, 0.3624, 0.2046), O at 4f (0, 0.5, 0.2854), O at 4g (0.0403, 0.3362, 0), O at 8h (0.0808, 0.2137, 0.3076) and O at 8h (0.2172, 0.9223, 0.307).", "From the reference to the crystal, the crystal's sites move along the polarisation by K +0.94, Y −0.60, P1 +1.59, P2 +0.36, P3 −0.14, P4 −0.49, O1 +0.41, O2 +0.33, O3 +0.85, O4 +0.39, O5 −1.14, O6 +1.51, O7 +0.24, O8 −0.87, O9 −0.26, O10 −0.83, O11 −0.40 and O12 −0.25 Å, measured from the mean of the O atoms. The largest shift in any direction is 2.53 Å, of O.", "Barrier to reversal: at most 867 meV per atom, at 34% of the way from the crystal to the reference. The points between the two are interpolated and not relaxed, so the hump may be far smaller or absent on a better path, and another route could be easier. Without the hump, the barrier would be the reference's own height.", "Ideal switching field: at most 1431 MV/cm, from the path's steepest slope of the energy against the polarisation, with the whole crystal turning over at once. Real crystals switch at far lower fields, by moving the walls between domains, if they don't break down first.", "The path has a gap at every point that was calculated, and the reference's is 5.93 eV.", "Another reference, in space group I222, lies 53.6 meV per atom above the crystal. It gives no polarisation, since a point on the way to it couldn't be calculated.", "The search found only far references, which take a large shear, or a shift of over 1.2 Å for some atom or 0.56 Å as a root mean square. A real crystal may well not switch by so long a route.", "A path with a barrier of over 300 meV per atom doesn't show that a field could reverse the crystal."]}, "run_times": {"this_property": ["The learned potential PET-OMat, screening of polarisation-switching paths (36 atoms, 6 paths): 65 s on 4 vCPUs (Intel Xeon).", "r²SCAN relaxation, 6 runs (36 atoms): from 26 s (90 k-points, 2 steps) to 79 s (24 k-points, 17 steps) on 16 vCPUs, summing to 3.9 min.", "r²SCAN single point with band energies, 5 runs: from 9 s (36 atoms, 24 k-points, bands at 14 k-points) to 22 s (36 atoms, 24 k-points, bands at 65 k-points) on 16 vCPUs, summing to 69 s.", "r²SCAN single point with band energies (18 atoms, 45 k-points, bands at 4 k-points): 7 s on 4 vCPUs (AMD EPYC).", "r²SCAN single point with Berry-phase polarisation, 24 runs (36 atoms, 48 k-points): 9 to 43 s each on 16 vCPUs, summing to 7.8 min.", "r²SCAN single point with Berry-phase polarisation (36 atoms, 48 k-points): 29 s on 4 vCPUs (AMD EPYC).", "r²SCAN single point (18 atoms, 192 k-points): 18 s on 4 vCPUs (AMD EPYC).", "r²SCAN single point with Berry-phase polarisation, with its SCF unconverged, 2 runs (36 atoms, 48 k-points): 77 s to 2.7 min each on 16 vCPUs (AMD EPYC).", "Together these used 4.6 vCPU-hours."]}}